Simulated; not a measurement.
{"formula": "Pt7Cu", "space_group": "Fm-3m", "property": "phonon-limited electrical resistivity", "method": {"name": "Harmonic phonons and their coupling to the electrons by linear response in r²SCAN, without spin–orbit coupling, and then the Boltzmann equation, whose result our own script scales to the converged plasma energy", "program": "dft", "known_error": "In our tests it gave 0.35 to 1.6 times the measured resistivities of 37 compounds, and typically 0.85 times."}, "notes": ["The mesh of phonons stands for a supercell 11 Å wide. The electrons' smearing of 0.4 eV, with which the phonons were calculated, can hide a weak charge-density wave. For the sums over the Fermi surface, the phonons and their coupling were interpolated onto a much denser mesh.", "The wire is a square one along an edge of the cubic cell, whose walls scatter every electron diffusely. Wires in other directions may differ: in our two tests on cubic metals, they gave up to 7% more in NiAl, and about twice as much in ReO₃.", "Spin–orbit coupling is left out, which may matter with Pt.", "In our tests on 20 superconductors, λ in r²SCAN was typically 1.5 times the value inferred from experiment."], "caution": "Some of these results are doubtful; see the notes after them.", "values": {"resistivity_300K_microohm_cm": 9.7, "resistivity_rise_300K_percent_per_K": 0.35, "resistivity_77K_microohm_cm": 1.9, "resistivity_of_8nm_wire_along_best_of_three_axes_300K_microohm_cm": 17, "current_weighted_mean_free_path_300K_nm": 6.8, "drude_lifetime_300K_fs": 9.4, "electronic_thermal_conductivity_by_wiedemann_franz_300K_W_per_m_K": 76, "plasma_energy_eV": 7.3, "root_mean_square_fermi_speed_1e6_m_per_s": 0.5, "states_of_both_spins_at_fermi_level_per_eV_per_atom": 1.24, "electron_phonon_coupling_lambda": 0.46, "transport_electron_phonon_coupling": 0.46, "phonon_energy_below_which_half_of_the_transport_coupling_lies_meV": 12, "phonon_energy_below_which_half_of_the_resistivity_at_77K_lies_meV": 11}, "structure": {"cell": {"a": 7.806}, "sites": [["Pt", "4a", 0, 0, 0], ["Pt", "24d", 0, 0.25, 0.25], ["Cu", "4b", 0.5, 0.5, 0.5]], "relaxed_in": "r²SCAN", "starting_structure": "a measured one from the Crystallography Open Database"}, "ground_state": {"method": "r²SCAN", "program": "dft", "energy_above_hull_meV_per_atom": 0, "magnetic_order": "none"}, "notes_on_the_results": {"notes": ["The density of states is averaged over much less than 0.1 eV, and a mean over that range differs from it.", "In μΩ cm, the resistivity is 1207 times the transport coupling, λ_tr, over the square of the plasma energy in eV, times 0.98 for how fully 300 K excites the phonons, and times 0.95 for the rest: the current favours the states that scatter least, and the bands change within kT of the Fermi level. The rise with temperature and the value at 77 K are by Ziman's formula, which at 77 K lay 10 to 80% above the full Boltzmann equation in our tests.", "The mean free path isn't scaled to the converged plasma energy, and its convergence with the mesh for the Fermi surface wasn't checked. With an eighth of the points on the mesh for the Fermi surface, the resistivity comes out 1% higher, and the wire's differs by 4%. The density of states on the mesh for the Fermi surface is 3% below the converged one, so λ is probably about as much too low. The figure that is given for the states at the Fermi level is the converged one, and not the mesh's. The phonons' own mesh wasn't refined."]}, "run_times": {"this_property": ["r²SCAN single point, 2 runs (8 atoms): 2 s (4×4×4 k-mesh) and 6 s (9×9×9 k-mesh) on 4 vCPUs.", "r²SCAN relaxation (8 atoms, 7×7×7 k-mesh, 3 steps): 10 s on 4 vCPUs (Intel Xeon Platinum 8375C).", "r²SCAN DFPT electron–phonon coupling with its ground state, Boltzmann resistivity and Eliashberg equations (8 atoms, 6×6×6 k-mesh, 2×2×2 q-mesh, 16×16×16 fine k- and q-mesh): 24 min on 16 vCPUs (AMD EPYC).", "Together these used 6.4 vCPU-hours."]}}